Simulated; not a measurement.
{"formula": "YMg5Ag2", "space_group": "Immm", "property": "orbital make-up of the electronic states", "method": {"name": "r²SCAN, with Löwdin's projections of the states", "program": "our DFT code", "known_error": "In our tests on 61 crystals, our DFT code and VASP agreed within 0.05 eV on a centre and 1 point on a share nine times in ten, but another choice of orbitals often changes a share by 10 to 60% of itself, and typically moves a centre by 0.1 eV, or by 0.3 for an early metal's d and 0.7 for a metal's p."}, "notes": ["Our DFT code projects the states on free atoms' orbitals, made orthogonal by Löwdin's method, and our own script averages over energy, so counts and shares are approximate.", "A shell's centre is the mean energy of the middle 80% of its filled states, over all its element's atoms, and its marks are the means around their 10% and 90% points. Its count includes its share of the bonds, so a formally empty shell has one too.", "Energies are from the Fermi level, and states are counted down to −12 eV, or −17 for Y 4d. A shell may have gaps between its marks, so its centre is a mean and needn't be a level. Weight in a distant band can pull a mark far out, and the centre too.", "Densities of states are of both spins, and are converged to about 5%, except beside narrow peaks and in dips. Those at the Fermi level are averaged over about 0.1 eV, so beside a steep edge they take in its tail.", "The d shell of Y is wide enough to take in part of the neighbours' states, so its weight in the filled states and at the Fermi level can be too high."], "caution": "Some of these results are doubtful; see the notes after them.", "values": {"filled_shells": {"Y 4d": {"electrons_per_atom": 2.4, "centre_eV": -1.35, "lower_mark_eV": -4.3, "upper_mark_eV": -0.2}, "Ag 4d": {"electrons_per_atom": 9.9, "centre_eV": -5.3, "lower_mark_eV": -5.6, "upper_mark_eV": -4.9}}, "states_at_the_fermi_level_per_eV_per_atom": 0.46, "mean_states_per_eV_per_atom_in_ranges_from_the_fermi_level": {"−1.5 to 0 eV": 0.46, "−0.3 to 0 eV": 0.5, "0 to 0.3 eV": 0.42, "0 to 1.5 eV": 0.39}, "shares_at_the_fermi_level_percent": {"Y 4d": 36, "Ag 4d": 2, "the rest": 62}, "states_at_the_fermi_level_per_eV_per_atom_of_its_element": {"Y 4d": 1.31, "Ag 4d": 0.035}}, "structure": {"cell": {"a": 3.625, "b": 8.765, "c": 11.082}, "sites": [["Y", "2a", 0, 0, 0], ["Mg", "2d", 0.5, 0, 0.5], ["Mg", "8l", 0, 0.2046, 0.356], ["Ag", "4j", 0.5, 0, 0.2349]], "relaxed_in": "r²SCAN", "starting_structure": "a calculated one from the Alexandria database"}, "ground_state": {"method": "r²SCAN", "program": "our DFT code", "energy_above_hull_meV_per_atom": 25, "magnetic_order": "none"}, "notes_on_the_results": {"notes": ["Within 1.5 eV of the Fermi level the density of states, per eV and atom and averaged over about 0.1 eV, is highest (0.55) at −0.60 eV. Within 1.5 eV of the Fermi level it is lowest (0.35) at +0.45 eV.", "The rest of the states lies in shells that aren't named, such as most elements' outer s, or in no orbital, as between the atoms. At the Fermi level it is so large that the named shells are a poor description. Most metals' empty p shells aren't projected on, so their neighbours' counts and shares take in part of that weight."]}, "run_times": {"this_property": ["Our DFT code, r²SCAN single point with density of states (8 atoms, 11×11×11 k-mesh, 20×20×20 k-mesh for the density of states): 53 s on 16 vCPUs (AMD EPYC)."]}}